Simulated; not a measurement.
{"formula": "FeBO3", "space_group": "R-3c", "property": "the electronic and static permittivities, Born charges and optical vibrations at Γ", "method": {"name": "the dielectric response, starting from the crystal as relaxed in PBE", "program": "our DFT code", "run_in": "PBE", "as_run": ["Our DFT code calculated the response to a field and the vibrations at Γ by perturbation theory in PBE, for the relaxed crystal, in its magnetic order."], "by_quantity": ["birefringence: PBE, of the electrons alone, at long wavelengths; in size", "refractive index: PBE, of the electrons alone, at long wavelengths"], "in_general": "Perturbation theory gives the electronic permittivity and, except in most magnets, the Born charges. Where it can't take the ground state's functional, another stands in. Harmonic vibrations give the ions' part. Against measurements, r²SCAN's electronic permittivity was typically 5% off (HSE06's 2%), at worst 31% high or 66% low, and the top frequency 3%. Across 120 crystals, r²SCAN's static permittivity was typically 4% off below 20, and 21% above. Our DFT code gives the electrons' response and force constants. A repeat uses VASP. Our own scripts take slopes where runs give only forces or Berry phases, impose symmetry and sum rules, find the modes, and apply Gonze and Lee's formulas.", "caveats": ["In our tests r²SCAN's ε∞ was 7% above measurement in GaAs, but 29% in Cu₂O, whose band edge has d states."]}, "notes": ["Our DFT code calculated the response to a field and the vibrations at Γ by perturbation theory in PBE, for the relaxed crystal, in its magnetic order."], "caution": "Some of these results are doubtful; see the notes after them.", "structure": {"cell": {"a": 4.658, "c": 14.647}, "sites": [["Fe", "6b", 0, 0, 0], ["B", "6a", 0, 0, 0.25], ["O", "18e", 0.2976, 0, 0.25]], "relaxed_in": "PBE", "starting_structure": "a measured one from the Crystallography Open Database"}, "values": {"electronic_permittivity": 10.74, "static_permittivity": 33.0, "refractive_index": 3.277, "birefringence": 0.071, "lowest_optical_vibration_at_Γ_in_cm⁻¹": 190, "highest_vibration_at_Γ_without_the_longitudinal_shift_in_cm⁻¹": 1163, "highest_vibration_at_Γ_with_the_longitudinal_shift_in_cm⁻¹": 1246}, "notes_on_the_results": {"notes": ["Electronic permittivity ε∞, with the ions held: 10.58 in the plane of a and b and 11.05 along c, with a mean of 10.74. Well below the gap and above the vibrations, the mean gives a refractive index of 3.277, and the birefringence is 0.071, with the higher index for a field along c. In PBE, whose gaps are usually too narrow, the least direct gap is only 0.82 eV, so the index and the figures that follow from it may be too large. In our tests r²SCAN's ε∞ was 7% above measurement in GaAs, but 29% in Cu₂O, whose band edge has d states.", "Born charges in e, as means over directions: Fe +4.93, B +2.79 (principal values +0.88, +3.75 and +3.75), O −2.57 (principal values −3.36, −3.22 and −1.14).", "Static permittivity, with the ions free and the cell held: 30.9 in the plane of a and b and 37.1 along c, with a mean of 33.0. Of the 22.2 that the ions add to the mean, 7.36 comes from the vibration at 190 cm⁻¹ (kinetic energy 49% Fe and 44% O), 5.28 from that at 292 cm⁻¹ (77% O and 20% Fe) and 3.97 from that at 238 cm⁻¹ (51% O and 49% Fe). The polar vibrations' mean frequency, weighted by what each adds and taken over inverse squares, is 229 cm⁻¹.", "Optical vibrations at Γ, without the longitudinal shift, run from 190 to 1163 cm⁻¹, and number 27. The lowest one's kinetic energy is 49% Fe and 44% O, and the highest one's 75% B and 25% O. With the field that a long polar wave brings, the highest frequency in any direction is 1246 cm⁻¹."], "on_the_method": {"caveats": ["In PBE, whose gaps are usually too narrow, the least direct gap is only 0.82 eV, so the index and the figures that follow from it may be too large."]}}, "run_times": {"this_calculation": ["Our DFT code, PBE DFPT Γ-point phonons, permittivity and Born charges with their ground state (10 atoms, 245 k-points, 384-point k-mesh for the field's response in a reduced basis, spin-polarised): 2.4 min on 16 vCPUs (AMD EPYC)."]}}